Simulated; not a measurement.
{"molecule": "Mo(CO)2(NO)", "what": "How dicarbonyl(nitrosyl)molybdenum ionises, takes up an electron and breaks into ions, in the gas", "formula": "C2MoNO3", "ligands": {"CO": "carbonyl", "NO": "nitrosyl"}, "about": "Each species is calculated as one molecule in vacuum, in its lowest form found. Molecules are chosen to fill series, and some have never been made.", "series": ["The ions of M(CO)2(NO), in the gas", "The ions of Mo(CO)2L (L neutral), in the gas", "The ions of Mo(CO)ₙ(NO), in the gas", "Ions by the loss of CO from M(CO)2(NO), in the gas", "Ions by the loss of CO from Mo(CO)2L (L neutral), in the gas", "Ions by the loss of NO from M(CO)2(NO), in the gas", "Ions by the loss of L from Mo(CO)2L (L neutral), in the gas", "Ions by the loss of NO from Mo(CO)ₙ(NO), in the gas"], "method": {"program": "PySCF 2.15.1, with density fitting. Our own code converges most of its orbitals, by direct minimisation, moves the atoms, and does some of its sums in a faster order.", "structures": "Relaxed in ωB97X-D3(BJ) and def2-TZVP (def2-SVP on C and H past 12 atoms), with core potentials beyond Kr, and with diffuse s and p functions for an anion. Differences of its forces gave the harmonic vibrations. Hirshfeld's charges and spins rest on spherical, spin-restricted Hartree–Fock atoms in their ground configurations, with fractional fillings.", "search": "A neutral's shapes, conformers and spins were searched with the learned potential OrbMol-v2, and then with DFT. Each ion was relaxed in its likely spins, first in def2-SVP, from the neutral's structure, from forms that the potential proposed and, with up to 8 atoms, from stretched and bent ones. It's the lowest form that any start reached, even if its bonds changed. Other isomers weren't searched for, and may lie lower.", "energies": "Differences of single points on those structures, with all electrons and scalar relativity (X2C), in x2c-TZVPPall with diffuse s, p and d functions (on H, x2c-TZVPall with a diffuse s). Each electronic state is the lowest found in ωB97X-D3(BJ), and the other methods start from it. Open shells are unrestricted, and so is a singlet where that was found to lower it. The main method is ωB97M-V, whose VV10 term is added after convergence, and B2GP-PLYP is a double hybrid. Each species has the spin that is lowest in ωB97M-V, unless all three other functionals put another lower. PBE0, and r²SCAN more so, tend to spread a hole or an extra electron too widely, which makes such ions too stable. An anion counts only if it holds its electron, in ωB97M-V and at its own structure, since the energy of one that doesn't depends on the basis.", "CCSD(T)": "On BHandHLYP's determinant of the same state, in x2c-QZVPPall with diffuse s to f functions (on H, x2c-TZVPPall with diffuse s and p). The empty orbitals are cut to the natural ones with fillings over about 10⁻⁴, and MP2 adds the rest. The valence is correlated, with the outer core of groups 1 to 12 and the filled d shell of groups 13 and 14. It isn't extrapolated to a complete basis.", "shared_terms": "Every method's value includes the same spin–orbit shift, from two-component X2C with Boettger's screening, in a split-valence basis, with 30% exact and 70% non-collinear Slater exchange, whose spin part is scaled where a transition metal's spin would otherwise change. In tests that scaling itself lowered a state by up to 0.14 eV (2% of an ionisation energy), and which states had it isn't recorded. The shift can also miss much of a degenerate level's lowering, which matters most in small radicals of heavy metals. Adiabatic values and thresholds are for 0 K, with the same unscaled zero-point energies. Vertical ones have none. An affinity is positive where the anion lies below the neutral.", "neutrals_whose_search_was_refined_in_PBE0-D3(BJ)_in_dft": ["Mo(CO)2(NO)", "CO", "Mo(CO)2", "NO"]}, "checks_against_measurements": ["On 24 measured vertical ionisation energies of transition metals' compounds (d⁰ and d¹⁰ halides and oxides, metallocenes and two carbonyls), ωB97M-V is off by a mean of 0.22 eV (2.3%), which passes the limit of 5% that was set beforehand, as do its trends. It had no case like this one, so this counts as unchecked.", "On 23 measured adiabatic ionisation energies of transition metals' compounds (small oxides, carbonyls, Cp compounds and three monofluorides), ωB97M-V is off by a mean of 0.22 eV (2.9%), which passes the limit of 5% that was set beforehand, as do its trends. It had no case like this one, so this counts as unchecked.", "On 36 measured adiabatic electron affinities of transition metals' compounds (mostly oxides and carbonyls, with only two halides), ωB97M-V is off by a mean of 0.20 eV (9.8%), which passes the limit of 12% that was set beforehand, as do its trends. It had no case like this one, so this counts as unchecked.", "On 14 measured vertical detachment energies (two thirds of them of metal halides' closed-shell anions), ωB97M-V is off by a mean of 0.13 eV (2.7%), but that is too few to judge. It gave no value for 1 more. Its mean signed error is -2.0%, and its largest is 0.22 eV. Its differences between related molecules are 17% off, and 5 of the 5 that are clearly not zero have the right sign. The other methods' mean errors are PBE0-D3(BJ) 11.1% on 14, r²SCAN-D4 15.0% on 14, B2GP-PLYP-D3(BJ) 5.4% on 14, CCSD(T) 1.2% on 14.", "On 16 measured thresholds of dissociative ionisation (of halomethanes, three hydrides and three carbonyls), ωB97M-V is off by a mean of 0.25 eV (2.1%), which passes the limit of 3% that was set beforehand, as do its trends. It had no case like this one, so this counts as unchecked.", "Vertical affinities and the other thresholds have no check of their own."], "check_of_the_search": "120 of these molecules, of up to 25 atoms, were drawn at random and calculated again from other starts, with twice the search. Of 63 main-group ones, 59 kept their ionisation energies and adiabatic affinity within 0.05 eV (about 0.5% of an ionisation energy), and in 1 a value changed by over 0.2 eV or only one search found the ion. Of 57 with a transition metal, 54 kept their ionisation energies and adiabatic affinity within 0.05 eV (about 0.5% of an ionisation energy), and in none a value changed by over 0.2 eV or only one search found the ion.", "check_in_a_second_code": "Psi4 1.11 repeated ωB97M-V's single points for 56 small molecules drawn at random, from its own first guess and with no search for the electronic state. Of 99 adiabatic ionisation energies and affinities, 88 agree within 0.02 eV (about 0.2% of an ionisation energy, or 1% of an affinity), and 9 differ by over 0.1 eV. In 8 of those Psi4's total energies are the higher, as they would be if it stopped in a higher state. The median difference is 0.3 meV. ", "doubts": ["Some of these results are doubtful; see the notes after them."], "ionisation": {"vertical_ionisation_energy": {"eV": {"ωB97M-V": 7.04, "PBE0-D3(BJ)": 7.21, "r²SCAN-D4": 7.21, "B2GP-PLYP-D3(BJ)": 6.37, "CCSD(T)": 6.96}, "agreement": "They agree on its sign, and span 0.84 eV (12% of ωB97M-V's).", "of_which_eV": {"spin–orbit": 0.0}}, "adiabatic_ionisation_energy": {"eV": {"ωB97M-V": 6.55, "PBE0-D3(BJ)": 6.79, "r²SCAN-D4": 6.9, "B2GP-PLYP-D3(BJ)": 6.04, "CCSD(T)": 6.62}, "agreement": "They agree on its sign, and span 0.86 eV (13% of ωB97M-V's).", "of_which_eV": {"zero-point": 0.05, "spin–orbit": 0.0}}, "the_ion's_relaxation_from_the_neutral's_structure_in_ωB97M-V_eV": -0.54, "the_orbital_that_is_emptied_in_ωB97M-V": {"percent_on": {"Mo 4d": 36, "O 2p": 19, "N 2p": 16, "C 2p": 15, "beyond the free atoms' filled and partly filled shells": 7}, "rms_radius_Å": 2.0, "without_that_electron_it_is_a": "singlet"}}, "attachment": {"vertical_electron_affinity": {"eV": {"ωB97M-V": 1.26, "PBE0-D3(BJ)": 1.35, "r²SCAN-D4": 1.41, "B2GP-PLYP-D3(BJ)": 1.21, "CCSD(T)": 1.43}, "agreement": "They agree on its sign, and span 0.22 eV (17% of ωB97M-V's)."}, "adiabatic_electron_affinity": {"eV": {"ωB97M-V": 1.57, "PBE0-D3(BJ)": 1.66, "r²SCAN-D4": 1.72, "B2GP-PLYP-D3(BJ)": 2.53, "CCSD(T)": 1.93}, "agreement": "They agree on its sign, and span 0.96 eV (61% of ωB97M-V's).", "of_which_eV": {"zero-point": 0.02, "spin–orbit": 0.0}}, "anion's_vertical_detachment_energy": {"eV": {"ωB97M-V": 1.99, "PBE0-D3(BJ)": 2.04, "r²SCAN-D4": 2.01, "B2GP-PLYP-D3(BJ)": 2.97, "CCSD(T)": 2.35}, "agreement": "They agree on its sign, and span 0.98 eV (49% of ωB97M-V's).", "of_which_eV": {"spin–orbit": 0.0}}, "the_ion's_relaxation_from_the_neutral's_structure_in_ωB97M-V_eV": -0.29, "the_extra_electron's_orbital_in_the_relaxed_anion_in_ωB97M-V": {"percent_on": {"Mo 4d": 30, "O 2p": 26, "N 2p": 17, "C 2p": 12, "beyond the free atoms' filled and partly filled shells": 7}, "rms_radius_Å": 2.1, "without_that_electron_it_is_a": "doublet"}}, "breaking": {"a_threshold_is": "The least energy that an electron has to bring, for two parts at rest in their lowest forms. An ion can appear later than that, since no barrier or rate of breaking is calculated, and attachment happens only at the molecule's resonances, which aren't calculated either. A negative threshold means that the step gives out energy. To break a bond into neutrals or an ion pair, an electron usually has to excite the molecule first, which can take several eV more than the energy given. Only the breaks that are listed were calculated, and another, such as one within a ligand or the loss of H2 or HX, may need less.", "breaks": [{"parts": [{"species": "Mo(CO)(NO)", "name": "carbonyl(nitrosyl)molybdenum", "spins": {"Mo(CO)(NO)": "doublet", "Mo(CO)(NO)⁺": "triplet", "Mo(CO)(NO)⁻": "singlet"}, "in_ωB97M-V_eV": {"adiabatic ionisation energy": 6.89, "adiabatic electron affinity": 1.17}}, {"species": "CO", "name": "carbon monoxide", "spins": {"CO": "singlet", "CO⁺": "doublet"}, "in_ωB97M-V_eV": {"adiabatic ionisation energy": 14.21}, "notes": ["No form of CO⁻ was found that holds its electron and lies less than 1 eV above CO, in ωB97X-D3(BJ) and without zero-point energy."]}], "thresholds": [{"bond dissociation energy at 0 K": "Mo(CO)2(NO) → Mo(CO)(NO) + CO", "eV": {"ωB97M-V": 1.49, "PBE0-D3(BJ)": 1.82, "r²SCAN-D4": 1.93, "B2GP-PLYP-D3(BJ)": 1.9, "CCSD(T)": 1.54}, "agreement": "They agree on its sign, and span 0.44 eV (30% of ωB97M-V's).", "of_which_eV": {"zero-point": -0.08, "spin–orbit": 0.0}}, {"dissociative ionisation": "e⁻ + Mo(CO)2(NO) → Mo(CO)(NO)⁺ + CO + 2 e⁻", "eV": {"ωB97M-V": 8.38, "PBE0-D3(BJ)": 8.97, "r²SCAN-D4": 9.24, "B2GP-PLYP-D3(BJ)": 9.09, "CCSD(T)": 8.76}, "agreement": "They agree on its sign, and span 0.86 eV (10% of ωB97M-V's).", "of_which_eV": {"zero-point": -0.08, "spin–orbit": 0.0}, "dissociation_energy_of_Mo(CO)2(NO)⁺_into_these_in_ωB97M-V_eV": 1.83}, {"dissociative ionisation": "e⁻ + Mo(CO)2(NO) → Mo(CO)(NO) + CO⁺ + 2 e⁻", "eV": {"ωB97M-V": 15.7, "PBE0-D3(BJ)": 15.79, "r²SCAN-D4": 15.76, "B2GP-PLYP-D3(BJ)": 15.92, "CCSD(T)": 15.53}, "agreement": "They agree on its sign, and span 0.39 eV (2% of ωB97M-V's).", "of_which_eV": {"zero-point": -0.07, "spin–orbit": 0.0}, "dissociation_energy_of_Mo(CO)2(NO)⁺_into_these_in_ωB97M-V_eV": 9.15}, {"dissociative attachment": "e⁻ + Mo(CO)2(NO) → Mo(CO)(NO)⁻ + CO", "eV": {"ωB97M-V": 0.32, "PBE0-D3(BJ)": 0.61, "r²SCAN-D4": 0.67, "B2GP-PLYP-D3(BJ)": -0.05, "CCSD(T)": 0.06}, "agreement": "They leave its sign open, as one is within 0.05 eV of zero, and span 0.72 eV (225% of ωB97M-V's).", "of_which_eV": {"zero-point": -0.09, "spin–orbit": 0.0}, "dissociation_energy_of_Mo(CO)2(NO)⁻_into_these_in_ωB97M-V_eV": 1.89}, {"ion pair": "e⁻ + Mo(CO)2(NO) → Mo(CO)(NO)⁻ + CO⁺ + e⁻", "eV": {"ωB97M-V": 14.53, "PBE0-D3(BJ)": 14.58, "r²SCAN-D4": 14.5, "B2GP-PLYP-D3(BJ)": 13.97, "CCSD(T)": 14.06}, "agreement": "They agree on its sign, and span 0.61 eV (4% of ωB97M-V's).", "of_which_eV": {"zero-point": -0.09, "spin–orbit": 0.0}}]}, {"parts": [{"species": "Mo(CO)2", "name": "dicarbonylmolybdenum", "spins": {"Mo(CO)2": "triplet", "Mo(CO)2⁺": "sextet", "Mo(CO)2⁻": "doublet"}, "in_ωB97M-V_eV": {"adiabatic ionisation energy": 6.62, "adiabatic electron affinity": 1.09}}, {"species": "NO", "name": "nitric oxide", "spins": {"NO": "doublet", "NO⁺": "singlet", "NO⁻": "triplet"}, "in_ωB97M-V_eV": {"adiabatic ionisation energy": 9.35, "adiabatic electron affinity": 0.11}}], "thresholds": [{"bond dissociation energy at 0 K": "Mo(CO)2(NO) → Mo(CO)2 + NO", "eV": {"ωB97M-V": 2.45, "PBE0-D3(BJ)": 2.83, "r²SCAN-D4": 3.17, "B2GP-PLYP-D3(BJ)": 2.58, "CCSD(T)": 2.85}, "agreement": "They agree on its sign, and span 0.72 eV (29% of ωB97M-V's).", "of_which_eV": {"zero-point": -0.08, "spin–orbit": 0.0}}, {"dissociative ionisation": "e⁻ + Mo(CO)2(NO) → Mo(CO)2⁺ + NO + 2 e⁻", "eV": {"ωB97M-V": 9.07, "PBE0-D3(BJ)": 9.9, "r²SCAN-D4": 10.5, "B2GP-PLYP-D3(BJ)": 9.7, "CCSD(T)": 9.66}, "agreement": "They agree on its sign, and span 1.43 eV (16% of ωB97M-V's).", "of_which_eV": {"zero-point": -0.12, "spin–orbit": 0.0}, "dissociation_energy_of_Mo(CO)2(NO)⁺_into_these_in_ωB97M-V_eV": 2.52}, {"dissociative ionisation": "e⁻ + Mo(CO)2(NO) → Mo(CO)2 + NO⁺ + 2 e⁻", "eV": {"ωB97M-V": 11.79, "PBE0-D3(BJ)": 12.4, "r²SCAN-D4": 12.76, "B2GP-PLYP-D3(BJ)": 11.92, "CCSD(T)": 12.06}, "agreement": "They agree on its sign, and span 0.97 eV (8% of ωB97M-V's).", "of_which_eV": {"zero-point": -0.05, "spin–orbit": 0.0}, "dissociation_energy_of_Mo(CO)2(NO)⁺_into_these_in_ωB97M-V_eV": 5.24}, {"dissociative attachment": "e⁻ + Mo(CO)2(NO) → Mo(CO)2⁻ + NO", "eV": {"ωB97M-V": 1.36, "PBE0-D3(BJ)": 1.56, "r²SCAN-D4": 1.79, "B2GP-PLYP-D3(BJ)": 1.23, "CCSD(T)": 1.39}, "agreement": "They agree on its sign, and span 0.56 eV (41% of ωB97M-V's).", "of_which_eV": {"zero-point": -0.09, "spin–orbit": -0.01}, "dissociation_energy_of_Mo(CO)2(NO)⁻_into_these_in_ωB97M-V_eV": 2.93}, {"dissociative attachment": "e⁻ + Mo(CO)2(NO) → Mo(CO)2 + NO⁻", "eV": {"ωB97M-V": 2.34, "PBE0-D3(BJ)": 2.63, "r²SCAN-D4": 2.88, "B2GP-PLYP-D3(BJ)": 2.52, "CCSD(T)": 2.84}, "agreement": "They agree on its sign, and span 0.54 eV (23% of ωB97M-V's).", "of_which_eV": {"zero-point": -0.12, "spin–orbit": 0.0}, "dissociation_energy_of_Mo(CO)2(NO)⁻_into_these_in_ωB97M-V_eV": 3.91}, {"ion pair": "e⁻ + Mo(CO)2(NO) → Mo(CO)2⁺ + NO⁻ + e⁻", "eV": {"ωB97M-V": 8.96, "PBE0-D3(BJ)": 9.7, "r²SCAN-D4": 10.2, "B2GP-PLYP-D3(BJ)": 9.64, "CCSD(T)": 9.65}, "agreement": "They agree on its sign, and span 1.24 eV (14% of ωB97M-V's).", "of_which_eV": {"zero-point": -0.16, "spin–orbit": 0.01}}]}], "notes": ["In ωB97M-V the lowest dissociative ionisation here is e⁻ + Mo(CO)2(NO) → Mo(CO)(NO)⁺ + CO + 2 e⁻, at 8.38 eV. It's the lowest in the other methods too.", "In ωB97M-V the lowest dissociative attachment here is e⁻ + Mo(CO)2(NO) → Mo(CO)(NO)⁻ + CO, at 0.32 eV. It's the lowest in the other methods too."]}, "structures": [{"species": "Mo(CO)2(NO)", "spin": "doublet", "⟨S²⟩_in_ωB97M-V": 0.79, "in_ωB97X-D3(BJ)": {"parts": [{"part": "Mo", "count": 1, "Hirshfeld_charge_e": 0.49, "Hirshfeld_spin": 0.31}, {"part": "CO", "count": 1, "distances_Å": {"Mo–C": 1.938}, "Hirshfeld_charge_e": -0.16, "Hirshfeld_spin": 0.17}, {"part": "CO", "count": 1, "distances_Å": {"Mo–C": 1.938}, "Hirshfeld_charge_e": -0.12, "Hirshfeld_spin": 0.06}, {"part": "NO", "count": 1, "distances_Å": {"Mo–N": 1.792}, "Hirshfeld_charge_e": -0.22, "Hirshfeld_spin": 0.47}], "angles_degrees": {"C–Mo–C": [84], "C–Mo–N": [91, 98]}, "zero_point_energy_eV": 0.644, "harmonic_wavenumbers_cm⁻¹": "70 90 101 248 370 412 420 476 480 588 615 656 1768 2009 2094", "atoms_Å": "Mo 0.000 0.000 0.000; C 1.700 -0.745 -0.559; O 2.740 -1.190 -0.768; C 1.063 1.577 0.375; O 1.723 2.481 0.626; N 0.070 -0.501 1.719; O 0.420 -0.804 2.797"}}, {"species": "Mo(CO)2(NO)⁺", "spin": "singlet", "spins_relaxed": ["singlet", "triplet", "quintet"], "starts_relaxed": {"by the learned potential": 40, "by DFT": 16}, "in_ωB97X-D3(BJ)": {"parts": [{"part": "Mo", "count": 1, "Hirshfeld_charge_e": 0.79}, {"part": "CO", "count": 2, "distances_Å": {"Mo–C": 1.988}, "Hirshfeld_charge_e": 0.08}, {"part": "NO", "count": 1, "distances_Å": {"Mo–N": 1.762}, "Hirshfeld_charge_e": 0.05}], "angles_degrees": {"C–Mo–C": [88], "C–Mo–N": [88]}, "zero_point_energy_eV": 0.697, "harmonic_wavenumbers_cm⁻¹": "90 100 110 382 396 403 417 435 585 631 644 698 1943 2180 2234", "atoms_Å": "Mo 0.000 0.000 0.000; C 1.435 -1.180 -0.706; O 2.270 -1.850 -1.064; C 1.423 1.255 0.591; O 2.251 1.933 0.952; N 0.168 -0.824 1.548; O 0.306 -1.355 2.548"}}, {"species": "Mo(CO)2(NO)⁻", "spin": "singlet", "spins_relaxed": ["singlet", "triplet"], "electronic_energies_of_other_low_spins_over_this_one_eV": {"triplet": {"ωB97M-V": 0.22, "PBE0-D3(BJ)": 0.16, "r²SCAN-D4": 0.13, "B2GP-PLYP-D3(BJ)": 0.98}}, "starts_relaxed": {"by the learned potential": 36, "by DFT": 15}, "in_ωB97X-D3(BJ)": {"parts": [{"part": "Mo", "count": 1, "Hirshfeld_charge_e": 0.2}, {"part": "CO", "count": 2, "distances_Å": {"Mo–C": 1.918}, "Hirshfeld_charge_e": -0.35}, {"part": "NO", "count": 1, "distances_Å": {"Mo–N": 1.784}, "Hirshfeld_charge_e": -0.51}], "angles_degrees": {"C–Mo–C": [75], "C–Mo–N": [105, 106]}, "zero_point_energy_eV": 0.62, "harmonic_wavenumbers_cm⁻¹": "38 85 102 251 389 396 453 518 523 572 624 662 1587 1851 1942", "atoms_Å": "Mo 0.000 0.000 0.000; C 1.613 -0.728 -0.740; O 2.640 -1.160 -1.104; C 1.248 1.455 0.036; O 2.062 2.294 0.121; N -0.081 -0.596 1.680; O 0.308 -0.915 2.781"}}], "notes_on_the_results": {"doubts": ["ωB97M-V is 0.69 eV from CCSD(T) for e⁻ + Mo(CO)2(NO) → Mo(CO)2⁺ + NO⁻ + e⁻ (and over 0.35 eV for the anion's vertical detachment energy, the adiabatic electron affinity and 5 more thresholds), so the main value is unsure.", "CCSD(T) is unsure, since its triples move it by 1.34 eV for e⁻ + Mo(CO)2(NO) → Mo(CO)2⁺ + NO + 2 e⁻ (and over 0.6 eV for 2 more thresholds).", "The double hybrid lies 0.93 eV outside the other functionals' range for the anion's vertical detachment energy (and over 0.6 eV for the vertical ionisation energy and the adiabatic electron affinity). Either side may be wrong, as where one determinant describes a species badly.", "In the reference determinant of CCSD(T), Mo(CO)2(NO) is a mixture of spins (⟨S²⟩ is 0.92, against 0.75 for a pure doublet), which makes CCSD(T) and B2GP-PLYP-D3(BJ) less sure.", "The quartet of Mo(CO)(NO) lies too close to its doublet to be sure of its spin.", "In the reference determinant of CCSD(T), Mo(CO)(NO) is a mixture of spins (⟨S²⟩ is 1.12, against 0.75 for a pure doublet), which makes CCSD(T) and B2GP-PLYP-D3(BJ) less sure.", "In ωB97M-V, Mo(CO)(NO)⁺ is a mixture of spins (⟨S²⟩ is 2.25, against 2.00 for a pure triplet), and no energy is corrected for that.", "In ωB97M-V, Mo(CO)(NO)⁻ is a mixture of spins (⟨S²⟩ is 0.69, against 0.00 for a pure singlet), and no energy is corrected for that.", "The singlet of Mo(CO)2 lies too close to its triplet to be sure of its spin.", "In ωB97M-V, Mo(CO)2(NO)⁻ at the neutral's structure is a mixture of spins (⟨S²⟩ is 0.32, against 0.00 for a pure singlet), and no energy is corrected for that.", "In B2GP-PLYP-D3(BJ), Mo(CO)2(NO)⁻ at the neutral's structure slid away from the electronic state that it started in.", "The run of Mo(CO)2(NO)⁻ at the neutral's structure with spin–orbit coupling didn't converge in its own spin, so its values lack that shift.", "In the reference determinant of CCSD(T), Mo(CO)2(NO) at the anion's structure is a mixture of spins (⟨S²⟩ is 1.20, against 0.75 for a pure doublet), which makes CCSD(T) and B2GP-PLYP-D3(BJ) less sure."]}, "run_times": ["ωB97X-D3(BJ) relaxations of a neutral species, with its vibrations, and its single points in four functionals and with spin–orbit coupling, and its ions at that structure, its Hartree–Fock orbitals and its dipole in small fields, in PySCF (7 atoms): 1,422 s on 8 vCPUs (AMD EPYC).", "CCSD(T) in a quadruple-zeta basis, in PySCF, 18 runs (5 to 7 atoms): 356 to 6,563 s each on 16 vCPUs (AMD EPYC, Intel Xeon).", "search over the ions' shapes, conformers and spins, with the learned potential OrbMol-v2, 3 runs (5 to 7 atoms): 32 to 40 s each on 4 vCPUs (AMD EPYC).", "ωB97X-D3(BJ) relaxations of a cation, with its vibrations, and its single points in four functionals and with spin–orbit coupling, in PySCF (7 atoms): 1,123 s on 8 vCPUs (Intel Xeon).", "ωB97X-D3(BJ) relaxations of an anion, with its vibrations, and its single points in four functionals and with spin–orbit coupling, in PySCF (7 atoms): 1,946 s on 8 vCPUs (Intel Xeon).", "search over shapes, conformers and spins, with the learned potential OrbMol-v2 (5 atoms): 37 s on 4 vCPUs (AMD EPYC).", "ωB97X-D3(BJ) relaxations of a neutral species, with its vibrations, and its single points in four functionals and with spin–orbit coupling, and its ions at that structure, its Hartree–Fock orbitals and its dipole in small fields, in PySCF, 4 runs (2 to 5 atoms): 21 to 1,356 s each on 4 vCPUs (AMD EPYC).", "ωB97X-D3(BJ) relaxations of a cation, with its vibrations, and its single points in four functionals and with spin–orbit coupling, in PySCF, 4 runs (2 to 5 atoms): 20 to 1,147 s each on 4 vCPUs (AMD EPYC, Intel Xeon).", "ωB97X-D3(BJ) relaxations of an anion, with its vibrations, and its single points in four functionals and with spin–orbit coupling, in PySCF, 3 runs (2 to 5 atoms): 55 to 1,839 s each on 4 vCPUs (AMD EPYC).", "CCSD(T) in a quadruple-zeta basis, in PySCF, 5 runs (2 atoms): 7 to 22 s each on 4 vCPUs (AMD EPYC).", "ωB97X-D3(BJ) relaxations of an anion, in PySCF (2 atoms): 14 s on 4 vCPUs (AMD EPYC).", "a repeat of two charges' ωB97M-V single points, for the orbital between them, in PySCF (7 atoms): 166 s on 8 vCPUs (Intel Xeon)."]}